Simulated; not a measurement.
{"film": "amorphous In–Ga–Zn oxide (In:Ga:Zn = 1:3:6)", "defect": "one H in an oxygen vacancy", "method": "Plane-wave PAW DFT in VASP 6.6.1, with the potentials In_d, Ga_d_GW, Zn, O and H, at 450 eV, in a periodic amorphous cell of about 72 metal atoms, made self-consistent at the one k-point (¼, ¼, ¼). Each run begins with a rough one in PBEsol, which in a charged cell gives a BRMIX warning, as it starts from neutral atoms. Every run is a single point at a structure that r²SCAN relaxed in our DFT code, in a cell that a learned potential had quenched. A defect's structure is a minimum from a search about one site. It needn't be the lowest there, nor its charge the stable one. The cell has one defect for about 100 O, and a uniform background cancels any charge. Its O are matched to the perfect film's by the least movement, which also names any vacant site, and a distance from the defect is from the nearest of that site and its H. r²SCAN and LAK are meta-GGAs, and HSE06 is a screened hybrid. A shift is a core electron's binding energy, as XPS sees it, less its element's mean in the perfect cell. An initial-state shift has no hole, and is that of the depth of r²SCAN's 1s level, for the metals too. A shift with the hole comes from the cost in total energy of taking an electron from one atom's O 1s, In 3d, Ga 2p or Zn 2p shell and out of the cell, while the valence electrons relax, without spin, and the atoms and the other core electrons are held. That cost less the 1s level's depth is set against its mean over eight O, or two atoms of that metal, drawn at random from the perfect cell, and the difference is added to the initial-state shift. A defect's cell is aligned with the perfect one on the levels of the half of the atoms that lie furthest from the defect. The atoms described are any hydroxyl's O, the nearest metal to any H on metal and, where electrons are trapped, the nearby metal or pair of metals whose spheres gain most s electrons in r²SCAN. Beside an H, those must also match the metals that hold the electrons in our DFT code. If that leaves no O or no metal, the most changed one is added, which is that within 4 Å whose 1s level the defect moves most, up or down. In, Ga and Zn count as bonded to O within 2.65, 2.35 and 2.5 Å, and to H within 2.45, 2.2 and 2.25, and H to O within 1.3.", "film's_making": "The film is modelled by 8 cubic, periodic and stoichiometric cells of 154 atoms, with no surface and no hydrogen of their own. A learned potential cooled each from a melt, at 10 K/ps from 1,900 to 700 K, at no pressure. r²SCAN relaxed the cells to zero pressure, though a cube keeps a shear stress of about 1 GPa, and aged them: it put a vacancy (neutral, and +2) or a proton at each O, or a hydride beside each metal atom, relaxed, undid that and relaxed again, and kept any form that was over 0.04 eV lower with no O–O or metal–metal bond. A wider search can still find lower ones. A sputtered or ALD film isn't made so, and its structure may differ.", "known_errors": "An initial-state shift can have the wrong sign beside a defect: in our first 450 or so defects, r²SCAN's hole added 0.4 to 1.0 eV at a hydroxyl, and took 0.3 to 1.0 eV from a metal with trapped electrons, 0.2 ± 0.1 from a hydride's metal and 0.1 ± 0.2 from an O beside a vacancy. Beside a charged defect that was alone, with no free carriers, the shifts would be roughly 0.2 eV higher for each positive charge and lower for each negative one, which can be 100% of them, and that isn't added. The few drawn atoms leave the zero of the shifts with a hole unsure by about 0.04 eV, or 8% of a shift of 0.5 eV. In five defects' cells, a cutoff of 600 eV or four k-points moved r²SCAN's shifts by at most 0.01 eV, or 2% of their mean size. Between gases, such shifts were within about 5% of those of PySCF with all electrons, though each metal had only two or three gases. No larger cell was tried, and no second code has repeated a film.", "lab_check": "Against hydroxyls' measured O 1s shifts in eight crystalline hydroxides and oxyhydroxides, r²SCAN's were 14% (0.16 eV) off on average, mostly too small, which passes our bar of 25%. LAK's and HSE06's were 12% off. In amorphous InGaZnO₄, ZnGa₂O₄ and ZnAl₂O₄, seven separations of O 1s from a metal's line, less the same in that metal's own oxide, were 92% (0.23 eV) off in r²SCAN, which misses that bar, though the sources themselves scatter by 0.1 to 0.3 eV. The shifts of metal–metal bonds in GaSe and InSe had the right sign and were 33% too small, but are too few for a test. No shift at a vacancy or a hydride was checked.", "series": "XPS shifts: single H atoms in oxygen vacancies in amorphous In–Ga–Zn oxide (In:Ga:Zn = 1:3:6)", "cell": {"name": "cell 8, site 132", "atoms_with_no_defect": "In7 Ga21 Zn42 O84", "side_Å": 12.48, "film's_density_g/cm³": 5.44}, "charge": "−1", "hydrogen_is": "H on metal", "metals_about_the_vacant_site_in_the_perfect_film": "GaZn3", "atoms_within_4_Å_of_the_defect_or_described_below,_by_their_numbers_in_this_cell,_xyz_in_Å": "the vacant site: 2.61 -1.06 -0.74; H 153: 0.00 0.00 0.00; Zn 39: 1.22 -1.15 0.19; Ga 14: 3.75 -1.56 0.43; Zn 29: 2.80 0.65 -0.77; Zn 65: -0.24 0.35 1.74; O 97: 1.14 -2.94 -0.84; O 83: -0.85 -1.42 -1.90; Zn 36: 1.77 -2.61 -2.65; O 124: 1.07 -1.00 2.16; O 115: 1.63 0.94 -2.38; O 139: 5.21 -2.12 -0.62; O 112: -0.61 2.22 1.77; O 136: 3.14 -3.10 1.27; Zn 56: -1.32 2.63 0.00; Zn 48: 4.89 -1.79 -2.45; Zn 32: 0.13 -0.18 -2.98; O 135: 2.40 1.59 1.01; O 88: -2.74 1.40 -0.52; O 99: 4.40 -0.08 -3.18; O 74: -2.23 -0.39 2.29; O 107: 4.49 -0.66 1.89; O 127: 3.60 -3.06 -3.27; Zn 58: -3.31 0.07 0.72; O 117: 1.54 -1.24 -3.99; O 141: 0.38 3.38 -0.75; O 75: 4.64 1.77 -0.94; In 2: 2.11 -4.57 0.17; Ga 15: 3.47 0.83 2.28; Zn 63: 2.74 0.40 -4.13; Ga 13: -2.68 -1.57 -2.05; Ga 17: -0.63 -3.41 -1.56; Zn 67: 1.20 2.79 -2.44", "about_this_form": ["A wider search in r²SCAN has since found a lower form at this site and charge.", "Its H is bonded as at charge +1, and metals nearby trap the two further electrons. Except in Ga-rich films with no In, such forms nearly always lie over their site's form at +1 in HSE06, even with the Fermi level at the conduction edge."], "atoms": [{"line": "O 1s of atom 124", "is": "the most changed O within 4 Å", "neighbours_(and_how_many_O_each_metal_has)": "Zn at 1.90 Å (4 O), Zn at 1.93 Å (3 O), Zn at 1.98 Å (2 O)", "from_the_defect_Å": 2.61, "in_the_perfect_film": "Zn at 1.83 Å (3 O), Zn at 1.88 Å (4 O), Zn at 1.95 Å (4 O)", "moved_from_there_Å": 0.63, "initial-state_shift_in_r²SCAN_eV": -0.81, "of_which_the_change_from_the_perfect_film_eV": -0.65, "shift_with_the_hole_eV": {"r²SCAN": -1.09, "LAK": -1.11, "HSE06": -1.17}}, {"line": "Zn 2p of atom 39", "is": "a metal with a share of the trapped electrons", "neighbours": "O at 1.98 and 2.07 Å; H at 1.69 Å; nearest metal Ga at 2.58 Å", "from_the_defect_Å": 1.67, "in_the_perfect_film": "O at 1.88, 1.97, 2.05 and 2.06 Å; nearest metal Zn at 2.75 Å", "moved_from_there_Å": 0.7, "s_electrons_gained_in_r²SCAN": 0.07, "initial-state_shift_in_r²SCAN_eV": 0.97, "of_which_the_change_from_the_perfect_film_eV": 0.69, "shift_with_the_hole_eV": {"r²SCAN": 0.19, "LAK": 0.17, "HSE06": 0.17}}, {"line": "Ga 2p of atom 14", "is": "a metal with a share of the trapped electrons", "neighbours": "O at 1.86, 1.87 and 1.88 Å; nearest metal Zn at 2.58 Å", "from_the_defect_Å": 1.71, "in_the_perfect_film": "O at 1.82, 1.83, 1.85 and 1.87 Å; nearest metal Zn at 3.10 Å", "moved_from_there_Å": 0.25, "s_electrons_gained_in_r²SCAN": 0.08, "initial-state_shift_in_r²SCAN_eV": -0.15, "of_which_the_change_from_the_perfect_film_eV": 0.04, "shift_with_the_hole_eV": {"r²SCAN": -0.66, "LAK": -0.7, "HSE06": -0.71}}], "other_atoms_within_4_Å": {"columns": "the atom (and its neighbours), its distance from the defect in Å, its initial-state shift in r²SCAN, and the change in that from the perfect film, in eV", "rows": ["Zn 29 (3 O, was 4 O) 1.72 0.84 0.74", "Zn 65 (3 O and 1 H, was 3 O) 1.79 0.18 -0.65", "O 97 (InGaZn2) 2.38 0.64 -0.05", "O 83 (Ga2Zn, was GaZn2) 2.52 -0.28 -0.48", "Zn 36 (4 O) 2.60 0.59 0.21", "O 115 (Zn4) 2.77 -0.02 0.16", "O 139 (GaZn3) 2.81 0.02 -0.05", "O 112 (InZn2) 2.91 -0.47 -0.24", "O 136 (InGaZn) 2.91 -0.46 -0.36", "Zn 56 (4 O) 2.94 -0.10 -0.03", "Zn 48 (4 O) 2.95 -0.28 0.02", "Zn 32 (4 O) 2.99 0.13 0.07", "O 135 (InGaZn) 3.05 -0.20 -0.24", "O 88 (GaZn2) 3.12 -0.02 -0.04", "O 99 (GaZn2) 3.19 -0.22 0.02", "O 74 (GaZn3) 3.22 0.63 -0.05", "O 107 (InGa2) 3.26 -0.32 -0.21", "O 127 (GaZn3) 3.37 0.68 0.08", "Zn 58 (4 O) 3.39 0.02 -0.01", "O 117 (Zn4) 3.43 0.00 -0.02", "O 141 (In2Zn2) 3.49 0.08 -0.10", "O 75 (Ga2Zn2) 3.50 0.59 -0.12", "In 2 (5 O) 3.66 0.30 -0.07", "Ga 15 (4 O) 3.67 0.10 -0.09", "Zn 63 (4 O) 3.69 -0.34 0.05", "Ga 13 (4 O) 3.72 -0.06 -0.15", "Ga 17 (5 O, was 4 O) 3.81 0.11 0.10", "Zn 67 (4 O) 3.90 -0.28 0.00"]}, "initial-state_shifts_in_r²SCAN_of_the_cell's_83_O": {"mean_change_from_the_perfect_film_of_the_16_within_4_Å_eV": -0.15, "greatest_eV": {"here": 1.14, "at_the_same_sites_in_the_perfect_film": 1.15}, "number_over_+0.8_eV": {"here": 1, "at_the_same_sites_in_the_perfect_film": 1}}, "rough_addition_to_the_shifts_beside_the_defect_if_it_were_alone,_with_no_background_or_free_carriers,_as_a_point_charge_in_the_film's_calculated_static_permittivity_eV": -0.23, "mean_seconds_for_one_hole_on_16_vCPUs,_with_the_last_two_starting_from_r²SCAN's_orbitals": {"the start in PBEsol": 195, "r²SCAN": 264, "LAK": 357, "HSE06": 2105}, "run_times": ["r²SCAN ground state, with core levels and field gradients, in VASP, 2 runs (154 atoms): 327 to 494 s each on 16 vCPUs (AMD EPYC, Intel Xeon).", "single points with a core hole in r²SCAN, then LAK, then HSE06, in VASP, 3 runs (154 atoms): 2,151 to 3,625 s each on 16 vCPUs (AMD EPYC, Intel Xeon).", "LAK ground state, with core levels and field gradients, in VASP (154 atoms): 787 s on 16 vCPUs (Intel Xeon).", "HSE06 ground state, with core levels and field gradients, in VASP (154 atoms): 3,040 s on 16 vCPUs (AMD EPYC)."]}